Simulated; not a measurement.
{"formula": "Zr2TiPt4Sb4", "space_group": "I-42m", "property": "effective masses", "method": {"name": "r²SCAN without spin–orbit coupling or phonons, as the bare bands' conductivity masses, averaged over each edge's carriers at 300 K", "program": "The DFT code and BoltzTraP2 26.3.1", "known_error": "In our tests against HSE06 with spin–orbit coupling, r²SCAN's mean masses were 8% off for the electrons of 12 semiconductors and 13% off for the holes of nine, which were mostly too light."}, "notes": ["A carrier's mass is the harmonic mean over directions.", "The distance to the next band is the least at one k-point, among the states within 0.1 eV of the edge.", "Values are capped at 50 mₑ. A heavier mass is only rough, and the interpolation's noise can make it far too light.", "Coordinates of k are in the reciprocal axes of the conventional cell."], "caution": "The crystal's structure or ground state is in some doubt; see the notes after the results.", "structure": {"cell": {"a": 6.315, "c": 12.45}, "sites": [["Zr", "4d", 0, 0.5, 0.25], ["Ti", "2a", 0, 0, 0], ["Pt", "8i", 0.2294, 0.2294, 0.127], ["Sb", "4c", 0, 0.5, 0], ["Sb", "4e", 0, 0, 0.2682]], "relaxed_in": "r²SCAN", "starting_structure": "a calculated one from the Open Quantum Materials Database"}, "values": {"electron_mass_mₑ": 0.38, "electron_masses_by_direction_mₑ": {"in the ab plane": 0.29, "along c": 0.85}, "electron_density_of_states_mass_mₑ": 0.4, "effective_density_of_conduction_states_at_300_K_per_cm3": 6.3e+18, "conduction_bottom_at": "zone-boundary point k = (0, 0, 1)", "distance_to_the_next_conduction_band_eV": 0.16, "hole_mass_mₑ": 0.49, "hole_masses_by_direction_mₑ": {"in the ab plane": 0.33, "along c": "over 50"}, "hole_density_of_states_mass_mₑ": 1.5, "effective_density_of_valence_states_at_300_K_per_cm3": 4.8e+19, "valence_top_at": "zone-boundary point k = (0.5, 0.5, 0.5)", "distance_to_the_next_valence_band_eV": 0.17}, "ground_state": {"method": "r²SCAN", "program": "dft", "energy_above_hull_meV_per_atom": 4, "magnetic_order": "none"}, "notes_on_the_results": {"notes": ["Holes, whose edge lies at the zone-boundary point k = (0.5, 0.5, 0.5): 0.33 mₑ in the ab plane and 120 along c, with a harmonic mean of 0.49. Their density-of-states mass, with all bands and valleys, is 1.55 mₑ. At the edge's own wavevector, the next band lies 0.79 eV lower. Among the states within 0.1 eV of the edge, that vertical distance falls to about 0.17 eV.", "The remaining notes are on the crystal's structure and ground state.", "Without spin–orbit coupling, a narrow gap in r²SCAN of a compound of Sb, Te, Hg or Tl can be too wide as well as too narrow."]}, "run_times": {"this_property": ["r²SCAN single point with band energies (11 atoms, 36 k-points, bands at 27 k-points): 22 s on 4 vCPUs (AMD EPYC).", "r²SCAN single point with band energies, 5 runs (11 atoms, 36 k-points): from 16 s (bands at 320 k-points) to 44 s (bands at 254 k-points) on 16 vCPUs (AMD EPYC), summing to 2.4 min.", "BoltzTraP2, band interpolation and Boltzmann transport (11 atoms, 8 bands, 606 irreducible k-points): 16 s on 4 vCPUs (AMD EPYC).", "Together these used 40 vCPU-minutes."]}}